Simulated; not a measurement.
{"formula": "Ti3O(PO4)3", "space_group": "P2_1/m", "property": "magnetic ground state among collinear orders", "method": {"name": "r²SCAN+U (U = 1.4 eV on Ti)", "program": "dft", "known_error": "On oxides and halides with a U in our tests, it told rightly whether a magnet has a net moment or is an antiferromagnet in 158 of 184, missed measured ordered moments by 0.3 μB on average, and gave an order to 10 of 11 that really have none. Its competing phases and elements may have used any of our builds. Put on one zero, their energies agreed within 0.13 meV per atom in nine of ten, but about one magnetic run in fifty ended in another state."}, "notes": ["The moments are spins alone, and a site's is that within a sphere whose radius is about 0.4 of its atom's shortest bond.", "A label such as Ti1 counts that element's sites, in the structure's order.", "A U can give moments to a compound with one d electron that really has none, as it does the metal SrVO₃, and VO₂, whose ions really pair."], "caution": "Some of these results are doubtful; see the notes after them.", "values": {"magnetic_order": "antiferromagnetic", "kind_of_order_is_decided_in_this_method": true, "net_moment_μB_per_formula_unit": 0.0, "site_moments_μB": {"Ti1": [0.68, -0.68]}, "list_of_orders": [{"order": "the ground state's order (spins opposed in all of the Ti1–Ti1 pairs at 3.18 Å, none at 7.67 Å and none at 10.27 Å)", "energy_meV_per_magnetic_atom": -26}, {"order": "spins opposed in all of the Ti1–Ti1 pairs at 3.18 Å, all at 7.67 Å and none at 10.27 Å", "energy_meV_per_magnetic_atom": -26}, {"order": "spins opposed in all of the Ti1–Ti1 pairs at 3.18 Å, all at 7.67 Å and all at 10.27 Å", "energy_meV_per_magnetic_atom": -26}, {"order": "spins opposed in all of the Ti1–Ti1 pairs at 3.18 Å, none at 7.67 Å and all at 10.27 Å", "energy_meV_per_magnetic_atom": -26}, {"order": "parallel spins", "energy_meV_per_magnetic_atom": 0}]}, "structure": {"cell": {"a": 7.674, "b": 6.349, "c": 10.287, "beta": 97.98}, "sites": [["Ti", "2a", 0, 0, 0], ["Ti", "2e", 0.2103, 0.25, 0.5568], ["Ti", "2e", 0.6464, 0.25, 0.8139], ["P", "2e", 0.2635, 0.25, 0.2311], ["P", "2e", 0.3002, 0.25, 0.8749], ["P", "2e", 0.7837, 0.25, 0.5196], ["O", "2e", 0.0909, 0.25, 0.1315], ["O", "2e", 0.2142, 0.25, 0.3731], ["O", "2e", 0.3379, 0.25, 0.7285], ["O", "2e", 0.4913, 0.25, 0.9448], ["O", "2e", 0.6655, 0.25, 0.6248], ["O", "2e", 0.8628, 0.25, 0.9009], ["O", "2e", 0.9818, 0.25, 0.5847], ["O", "4f", 0.1992, 0.0534, 0.903], ["O", "4f", 0.2451, 0.5518, 0.5643], ["O", "4f", 0.3682, 0.0541, 0.2087]], "relaxed_in": "r²SCAN+U (U = 1.4 eV on Ti)", "starting_structure": "a calculated one from the Materials Project"}, "ground_state": {"method": "r²SCAN+U", "program": "dft", "energy_above_hull_meV_per_atom": 33}, "notes_on_the_results": {"notes": ["By their coarse meshes of k-points, the list's energies can be several meV off.", "Spins are opposed in all of the Ti1–Ti1 pairs at 3.17 Å. The spins form alternating (010) layers, 3.2 Å apart.", "This is the lowest state found from 13 collinear starts. The list's distances and energies, per magnetic atom, are from rougher runs with fewer k-points, on the structure relaxed from parallel spins. With the two compared states relaxed and with the full k-points, this state lies 28 meV per magnetic atom below parallel spins. The list leaves out further states, from −12.8 up. The atoms that count as magnetic here are 1/3 of the Ti.", "The electrons with a U may settle in several states, and this is the lowest that a search found in this cell."]}}